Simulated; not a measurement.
{"formula": "FrCoTiOF5", "space_group": "Imma", "property": "magnetic ordering temperature, exchange couplings and magnons", "method": {"name": "r²SCAN+U (U = 2.3 eV on Co and 1.4 eV on Ti) fit to collinear orders' energies, with a classical Monte Carlo", "program": "The DFT code and UppASD 6.0.2", "known_error": "On oxides and fluorides with a U it was mostly too low, and came within a quarter of the measured ordering temperature for 7 of 9 in our first test but only 1 of 11 in a second, where it gave 0.1 to 2 times the measured one, and it was far too high for a ferromagnetic iodide."}, "notes": ["The couplings are from the energies of collinear orders, with the relaxed crystal held. 14 runs were made, in cells of up to 36 atoms. The k-meshes have 18 to 45 points.", "The magnons are from linear spin-wave theory without anisotropy.", "The Curie–Weiss temperature is much rougher than an ordering temperature, and can have the wrong sign where couplings compete.", "A coupling's neighbours are the number of such pairs that an atom of its first site has, on average.", "With the same couplings, quantum spins S would have mean-field and Curie–Weiss temperatures (S + 1)/S times as large as these classical ones.", "With a U the couplings and magnons may still be too strong. Classical spins order too low, which can hide that in the temperature.", "The values leave out spin–orbit coupling.", "The remaining notes are on the crystal's structure and ground state.", "Nearly all the compounds of Fr from which the hull is built are copies of like elements' compounds, so a missing competing phase is likelier than usual.", "In our tests on five chlorides and bromides, the gap in r²SCAN with a U was up to 1.5 eV too narrow. We have tested no fluoride, whose gap may be several eV too narrow.", "r²SCAN+U can choose the wrong magnetic order, or give one to a crystal that really has none."], "structure": {"cell": {"a": 7.257, "b": 7.466, "c": 10.472}, "sites": [["Fr", "4e", 0, 0.25, 0.6155], ["Co", "4a", 0, 0, 0], ["Ti", "4c", 0.25, 0.25, 0.25], ["O", "4e", 0, 0.25, 0.2889], ["F", "4e", 0, 0.25, 0.9291], ["F", "16j", 0.2107, 0.0659, 0.1224]], "relaxed_in": "r²SCAN+U (U = 2.3 eV on Co and 1.4 eV on Ti)", "starting_structure": "a guess, made by putting other elements into another crystal's structure, with its cell estimated from like compounds, by learned potentials and a fit to DFT's volumes"}, "values": {"neel_temperature_K": 10, "mean_field_temperature_K": 40, "curie_weiss_temperature_K": -39, "model_keeps_the_order": true, "magnon_bandwidth_meV": 6.8, "fastest_magnon_speed_km_per_s": 3.9, "slowest_magnon_speed_km_per_s": 0.64, "mean_spins_with_what_they_induce_μB": {"Co": 3.0}, "chief_couplings": [{"pair": "Co–Co", "distance_Å": 3.73, "neighbours": 2, "spins": "opposed", "J_meV": -4.92}, {"pair": "Co–Co", "distance_Å": 6.37, "neighbours": 4, "spins": "parallel", "J_meV": 0.0}, {"pair": "Co–Co", "distance_Å": 7.26, "neighbours": 2, "spins": "parallel", "J_meV": -0.01}, {"pair": "Co–Co", "distance_Å": 7.38, "neighbours": 4, "spins": "opposed", "J_meV": -0.09}, {"pair": "Co–Co", "distance_Å": 7.38, "neighbours": 4, "spins": "opposed", "J_meV": 0.0}, {"pair": "Co–Co", "distance_Å": 7.47, "neighbours": 2, "spins": "parallel", "J_meV": 0.01}]}, "ground_state": {"method": "r²SCAN+U", "program": "dft", "energy_above_hull_meV_per_atom": 17, "magnetic_order": "antiferromagnetic"}, "notes_on_the_results": {"notes": ["They are fitted to E = −Σ J e·e over pairs of unit vectors, so a positive J favours parallel spins. There are 6 couplings, out to 7.5 Å, which take in those of longer bonds. The fit misses the energies by 0.00 meV per spin, where those energies span 10 meV per spin.", "All of one atom's couplings add up to: Co +10.2 meV. In such a sum each counts as positive where it favours this order. In the model, parallel spins lie 10 meV per spin above this order, with the structure held.", "In the model this order is stable against every small turn, so no spiral, canting or other order lies lower."]}, "run_times": {"this_property": ["r²SCAN+U single point, 12 runs (36 atoms, spin-polarised): from 34 s (18 k-points) to 1.8 min (24 k-points) on 16 vCPUs (Intel Xeon), summing to 14 min.", "r²SCAN+U single point, 2 runs (18 atoms, 45 k-points, spin-polarised): 1.8 to 2.2 min each on 4 vCPUs (Intel Xeon).", "UppASD, classical Heisenberg Monte Carlo temperature scan with the model's ground state and spin waves (4 spins and 36 couplings per cell, supercells of some thousands of spins): 15 s on 16 vCPUs (Intel Xeon).", "Together these used 4.1 vCPU-hours."]}}